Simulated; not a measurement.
{"step": "SiH2CH3* → CH3* + SiH2*", "face": "HfSi(210)", "about": "Part of a network of reactions for the thermal atomic layer deposition of HfSi on itself. The slab was cut from the crystal at rev-vdW-DF2's lattice (a = 6.878, b = 3.778, c = 5.234 Å), and is 6.0 Å thick, with its lowest 42% of atoms held and Si outermost. In rev-vdW-DF2 it had the lowest surface energy of 39 endings of 9 low-index faces that aren't polar, each in its smallest cell, at chemical potentials midway between those of the film's equilibria with its two neighbouring solids. In rev-vdW-DF2's tests of this slab with Cl, CO and an adatom, a finer k-mesh than the energies' moved an energy of adsorption by up to 0.004 eV (0.2%), a wider cell (where the site was the same) by 0.009 eV (0.5%), and more held layers by 0.07 eV (4.1%), where the percentages are of those energies' mean size.", "method": "Plane-wave PAW DFT in our DFT code. rev-vdW-DF2 made the structures and vibrations, from starts that learned potentials proposed, and r²SCAN+rVV10, optB88-vdW and RPBE are single points on those structures. optB88-vdW is close kin to rev-vdW-DF2, so their agreement shows little, and RPBE has no dispersion, so it binds large fragments too weakly. A star marks what is adsorbed. Each fragment is alone in its cell on a clean face, where a film that grows is crowded and rough. Energies are electronic, with no zero-point energy unless they say so. The slab is Hf24Si24, with its lowest 20 atoms held, in a cell of 1.07 nm² by 22.5 Å, with a dipole correction. Its k-mesh is 2×2 shifted for structures and 3×3 for energies, which are extrapolated from a Gaussian smearing of 0.2 eV. Each energy had a search for lower electronic states. rev-vdW-DF2's also tested for a magnet, and the other methods have spin only where it found one. Wavenumbers are with the slab held still, so by the reduced mass the stretch of a bond to one of its atoms is too low, by up to about half where that atom is much the lighter. Reactants and products are each at their lowest found, and apart, from runs that aren't among those timed here. Atoms count as bonded within 1.22 times the sum of their covalent radii plus 0.1 Å, and hollows of different stacking aren't told apart.", "search": "The learned potential PET-MAD began 18 scans and 40 guesses with the bonds half made, and refined the lowest, which it also tried at 24 other places. Another learned potential climbed from 32 copies of the lowest tops. A second search began from a low pose of SiH2CH3* that DFT had relaxed, and DFT also tried pulling that apart. DFT tried 3 of the lowest paths, and a lower one may exist. Moves between sites and conformers are taken to be faster than the step. One calculator jumped between all these structures, which is the likely cause of any warning on its trajectory's energy.", "known_errors": ["Against 15 barriers of small molecules on Ru, Rh, Ir and NiAl, derived from measurements (three are those of functionals that match molecular beams, one of them RPBE), the mean absolute error was 0.41 eV (46% of the mean size) in rev-vdW-DF2, 0.50 (55%) in r²SCAN+rVV10, 0.35 (39%) in optB88-vdW and 0.16 (18%) in RPBE. On average rev-vdW-DF2 put the 7 from the gas 0.56 eV (77%) too low, the 5 splittings on the surface 0.29 eV (31%) too low and the 3 recombinations 0.28 eV (22%) too high. In rev-vdW-DF2, 29 differences between them of over 0.2 eV (0.87 on average) were 58% off, and 86% had the right sign. So rev-vdW-DF2 missed our pass mark (0.2 eV and 25%, with differences under 50% off and 85% right in sign). RPBE met it. Trends between faces are barely tested. No measured case had a halogen, a precursor or a large ligand, or was on Mo or a silicide.", "A random 162 steps were searched again on PET-MAD alone, about three times as hard and from another seed. In rev-vdW-DF2 its top was over 0.1 eV lower (about 14% of a typical barrier) in 24, and that much higher in 11. Only 10 of the lower ones were converged saddles that lead to the products, and those were at most 0.5 eV lower.", "As a test of the program alone, VASP made r²SCAN+rVV10 single points on the same structures for 1099 steps of smaller fragments without spin. Its barriers differed from our DFT code's by a mean 0.004 eV (0.6% of their mean size), and by at most 0.03."], "outcome": "The top is a saddle that was converged on DFT's forces, with a negative curvature along its mode. DFT relaxations from its two sides gave the structures before and after it. Those could stop at 0.05 eV/Å, so either may be a shelf and no true minimum.", "top_above_the_reactants_eV": {"rev-vdW-DF2": 1.22, "r²SCAN+rVV10": 1.32, "optB88-vdW": 1.22, "RPBE": 1.37, "range": "0.15 eV, 12% of their mean size (0.10 eV without RPBE)"}, "reaction_energy_eV": {"rev-vdW-DF2": 0.64, "r²SCAN+rVV10": 0.71, "optB88-vdW": 0.67, "RPBE": 0.91, "range": "0.27 eV, 37% of their mean size (0.07 eV without RPBE)", "signs": "agree"}, "rates": {"about": "By transition-state theory, at kT/h over the highest in free energy of the top and the two sides, with no tunnelling, diffusion or count of equivalent paths. Where two fragments meet, a constant is per site, and is to be multiplied by both coverages. The adsorbate's atoms vibrate harmonically on a rigid slab, with imaginary modes and those under 50 cm⁻¹ raised to that, which understates the entropy of what is loosely bound.", "°C": [200, 300, 400], "forward": {"rev-vdW-DF2_zero_point_change_to_the_top_eV": -0.08, "rev-vdW-DF2_prefactor_over_the_top_at_300_°C_per_s": "4.4e+12", "log10_rate_constant_per_s": {"rev-vdW-DF2": [0.4, 2.6, 4.1], "r²SCAN+rVV10": [-0.6, 1.7, 3.4], "optB88-vdW": [0.4, 2.6, 4.1], "RPBE": [-1.2, 1.3, 3.0], "range": [1.6, 1.3, 1.1], "range_without_RPBE": [1.0, 0.9, 0.7]}}, "backward": {"rev-vdW-DF2_zero_point_change_to_the_top_eV": -0.02, "rev-vdW-DF2_prefactor_over_the_top_at_300_°C_per_s": "1.5e+13", "log10_rate_constant_per_s": {"rev-vdW-DF2": [7.2, 8.3, 9.0], "r²SCAN+rVV10": [6.9, 8.1, 8.9], "optB88-vdW": [7.4, 8.5, 9.2], "RPBE": [8.4, 9.3, 9.9], "range": [1.5, 1.2, 1.0], "range_without_RPBE": [0.5, 0.4, 0.3]}}}, "in_rev-vdW-DF2": {"apart": {"SiH2CH3*": "Si to 2 Hf and 1 Si; H to 1 Hf (×2)", "CH3*": "C to 2 Hf and 1 Si; H to 1 Hf (×2)", "SiH2*": "Si to 2 Hf and 1 Si; H to 1 Hf"}, "along_the_path": {"before": {"eV_against_the_top_on_the_structures_mesh": -0.76, "parting_C1–Si5_Å": 1.92, "bonded": "C to 1 Hf; H to 1 Hf (×2); Si to 2 Hf and 1 Si"}, "top": {"eV_against_the_top_on_the_structures_mesh": 0.0, "parting_C1–Si5_Å": 2.79, "bonded": "C to 1 Hf; Si to 3 Hf and 1 Si; H to 1 Hf"}, "after": {"eV_against_the_top_on_the_structures_mesh": -0.29, "parting_C1–Si5_Å": 3.67, "bonded": "C to 1 Hf; Si to 2 Hf and 1 Si; H to 1 Hf"}}, "at_the_top": {"bonds_to_the_slab_Å": {"C1–Hf(s)": [2.3], "Si5–Si(s)": [2.37], "Si5–Hf(s)": [2.6, 2.95, 2.98], "H7–Hf(s)": [2.07]}, "own_bonds_Å": {"C1–H2": 1.11, "C1–H3": 1.1, "C1–H4": 1.1, "Si5–H6": 1.49, "Si5–H7": 1.6}, "bader_charge_e": -0.95, "bader_charges_e": {"C1": -0.48, "H2": -0.01, "H3": -0.0, "H4": -0.01, "Si5": 0.8, "H6": -0.6, "H7": -0.64}, "work_function_eV": {"clean": 4.4, "with_it": 4.43}, "d_band_centre_of_the_bonded_atoms_when_clean_eV": 1.4, "largest_move_of_a_slab_atom_Å": 0.29, "wavenumbers_cm-1": "158i 104 135 182 258 313 345 456 513 545 567 596 1116 1143 1359 1382 1553 2160 2841 2967 3018", "structure_Å": "C1 0.00 0.00 2.15; H2 0.56 -0.96 2.20; H3 -0.97 -0.16 2.65; H4 0.59 0.72 2.73; Si5 -0.85 2.46 1.14; H6 -1.40 2.43 2.52; H7 0.62 3.04 1.26; Hf(s) 0.01 -0.06 -0.15; Si(s) -1.75 1.79 -0.94; Hf(s) 0.71 3.15 -0.81; Hf(s) -2.32 4.52 -0.43"}}, "run_times": ["a search for a fragment's poses with the learned potential PET-MAD (55 atoms): 121 s on 16 vCPUs (Intel Xeon).", "a search for a step's saddles with the learned potential PET-MAD, 2 runs (55 atoms): 820 to 1,103 s each on 16 vCPUs (AMD EPYC, Intel Xeon).", "rev-vdW-DF2 search for a saddle and its ends in our DFT code, with the learned potential PET-MAD choosing the steps, 4 runs (55 atoms): 272 to 674 s each on 16 vCPUs (AMD EPYC, Intel Xeon).", "rev-vdW-DF2 relaxation of a slab in our DFT code (48 atoms): 69 s on 16 vCPUs (Intel Xeon).", "rev-vdW-DF2 single point on a slab in our DFT code, with a search for lower electronic states, 3 runs (48 to 55 atoms): 25 to 635 s each on 16 vCPUs (Intel Xeon).", "r²SCAN+rVV10 single point on a slab in our DFT code, with a search for lower electronic states, 2 runs (48 to 55 atoms): 90 to 106 s each on 16 vCPUs (AMD EPYC).", "optB88-vdW single point on a slab in our DFT code, with a search for lower electronic states, 2 runs (48 to 55 atoms): 50 to 56 s each on 16 vCPUs (AMD EPYC, Intel Xeon).", "RPBE single point on a slab in our DFT code, with a search for lower electronic states, 2 runs (48 to 55 atoms): 24 to 29 s each on 16 vCPUs (AMD EPYC, Intel Xeon).", "searches for saddles and their ends with a learned potential, and not DFT (55 atoms): 14 s on one shared H100.", "rev-vdW-DF2 force constants of an adsorbate by finite differences in our DFT code, 2 runs (55 atoms): 237 to 447 s each on 16 vCPUs (AMD EPYC)."]}